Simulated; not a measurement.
{"formula": "YMoC2", "space_group": "Pnma", "property": "vacancy", "of": {"defect": "C vacancy", "site": ["C", "4c", 0.1573, 0.25, 0.7526], "charge": 0}, "method": {"name": "r²SCAN supercell, relaxed in a fixed cell", "program": "dft", "known_error": "In 25 pure metals the vacancy's energy was 0.3 eV from the measured one on average and up to 1.1 eV off; no alloy or metallic compound was checked, and of magnetic compounds only two oxides, whose O vacancies were 0.3 and 0.9 eV too high."}, "notes": ["It is in a supercell of 96 atoms that repeats every 11.4 Å.", "An element's sites are numbered in the order in which the structure lists them."], "values": {"formation_energy_with_its_atom_put_in_its_element_eV": -0.47, "the_same_with_no_atom_moved_eV": 0.6, "element_as": "graphite (space group P6_3/mmc)", "change_of_net_moment_muB": 0.0}, "structure": {"cell": {"a": 5.704, "b": 3.394, "c": 10.758}, "sites": [["Y", "4c", 0.0873, 0.25, 0.1378], ["Mo", "4c", 0.4011, 0.25, 0.8897], ["C", "4c", 0.1573, 0.25, 0.7526], ["C", "4c", 0.221, 0.25, 0.4821]], "relaxed_in": "r²SCAN", "starting_structure": "a calculated one from the Materials Project"}, "ground_state": {"method": "r²SCAN", "program": "dft", "energy_above_hull_meV_per_atom": 29, "magnetic_order": "none"}, "notes_on_the_results": {"notes": ["Of the sites that DFT relaxed, the cheapest is C1. Since its energy is below zero, the perfect crystal would give up some C to the element.", "Relaxing moves the nearest atoms: 2 Mo by 0.13 to 0.33 Å outwards.", "A learned potential (PET-OMat) gave DFT its first guess, and found no other low minimum by pushing the atoms around this vacancy. From the undistorted crystal, DFT reached the same energy. A further site was relaxed only with that potential, which puts C2 higher, though it can misrank them."]}, "run_times": {"this_property": ["The learned potential PET-OMat, relaxations of a supercell with a vacancy (95 atoms, 2 defect positions): 42 s on 16 vCPUs (AMD EPYC).", "r²SCAN relaxation in a fixed cell, 3 runs (3×3×3 k-mesh): from 76 s (96 atoms, 5 steps) to 97 s (95 atoms, 6 steps) on 16 vCPUs (AMD EPYC), summing to 4.5 min.", "r²SCAN single point, 7 runs: from 15 s (16 atoms, 750 k-points) to 3.1 min (95 atoms, 5×5×5 k-mesh) on 16 vCPUs (AMD EPYC), summing to 14 min.", "r²SCAN single point (16 atoms, 162 k-points): 16 s on 4 vCPUs (AMD EPYC).", "Together these used 5.0 vCPU-hours.", "Its runs, timed or not, include those on the perfect crystal, but not any shared ones behind its element's energy."]}}